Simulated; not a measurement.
{"formula": "AgIn7", "space_group": "Fm-3m", "property": "Bader charges", "method": {"name": "r²SCAN, with Bader's analysis of the density", "program": "our DFT code", "known_error": "In our tests on over 100 crystals, our DFT code's and VASP's mean charges of an element differed by 0.01 e in the median, and by about 0.3 e at most, in perchlorates, where our DFT code's match a calculation with all the electrons."}, "notes": ["A Bader charge is not an oxidation state: in a salt it's usually smaller, and in an alloy it also counts how the atoms share the space.", "Our own script averages the atoms' charges, and gives any maximum of the density on a bond between two like atoms of a non-metal or metalloid to those atoms.", "Electrons between the atoms, as in an electride, count as an atom's unless the density has a maximum there."], "structure": {"cell": {"a": 9.278}, "sites": [["Ag", "4a", 0, 0, 0], ["In", "4b", 0.5, 0.5, 0.5], ["In", "24d", 0, 0.25, 0.25]], "relaxed_in": "r²SCAN", "starting_structure": "a calculated one from the Alexandria database"}, "values": {"mean_charges_e": {"Ag": -0.21, "In": 0.03}, "mean_basin_volumes_Å3": {"Ag": 23.5, "In": 25.2}}, "ground_state": {"method": "r²SCAN", "program": "our DFT code", "energy_above_hull_meV_per_atom": 69, "magnetic_order": "none"}, "run_times": {"this_property": ["Our DFT code, r²SCAN single point with Bader charges (8 atoms, 432 k-points): 10 s on 4 vCPUs (AMD EPYC)."]}}